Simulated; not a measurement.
{"formula": "In2RhS4", "space_group": "Imma", "property": "orbital make-up of the electronic states", "method": {"name": "r²SCAN, with Löwdin's projections of the states", "program": "our DFT code", "known_error": "In our tests on 61 crystals, our DFT code and VASP agreed within 0.05 eV on a centre and 1 point on a share nine times in ten, but another choice of orbitals often changes a share by 10 to 60% of itself, and typically moves a centre by 0.1 eV, or by 0.3 for an early metal's d and 0.7 for a metal's p."}, "notes": ["Our DFT code projects the states on free atoms' orbitals, made orthogonal by Löwdin's method, and our own script averages over energy, so counts and shares are approximate.", "A shell's centre is the mean energy of the middle 80% of its filled states, over all its element's atoms, and its marks are the means around their 10% and 90% points. Its count includes its share of the bonds, so a formally empty shell has one too.", "Energies are from the Fermi level, and states are counted down to −12 eV, or −17 for In 5s, In 5p and S 3p. A shell may have gaps between its marks, so its centre is a mean and needn't be a level. Weight in a distant band can pull a mark far out, and the centre too.", "Densities of states are of both spins, and are converged to about 5%, except beside narrow peaks and in dips. Those at the Fermi level are averaged over about 0.1 eV, so beside a steep edge they take in its tail.", "The rest of the states lies in shells that aren't named, such as most elements' outer s, or in no orbital, as between the atoms. Most metals' empty p shells aren't projected on, so their neighbours' counts and shares take in part of that weight.", "These states are calculated without spin–orbit coupling, which would split In 5p."], "values": {"filled_shells": {"In 5s": {"electrons_per_atom": 1.1, "centre_eV": -6.67, "lower_mark_eV": -12.9, "upper_mark_eV": -1.8}, "In 5p": {"electrons_per_atom": 1.5, "centre_eV": null, "lower_mark_eV": null, "upper_mark_eV": -2.1}, "Rh 4d": {"electrons_per_atom": 7.9, "centre_eV": -3.07, "lower_mark_eV": -5.7, "upper_mark_eV": -1.4}, "S 3p": {"electrons_per_atom": 4.5, "centre_eV": -4.25, "lower_mark_eV": -6.8, "upper_mark_eV": -2.0}}, "states_at_the_fermi_level_per_eV_per_atom": 0.29, "mean_states_per_eV_per_atom_in_ranges_from_the_fermi_level": {"−1.5 to 0 eV": 0.15, "−0.3 to 0 eV": 0.35, "0 to 0.3 eV": 0.22, "0 to 1.5 eV": 0.36}, "shares_at_the_fermi_level_percent": {"Rh 4d": 33, "S 3p": 28, "In 5s": 16, "In 5p": 10, "the rest": 13}, "states_at_the_fermi_level_per_eV_per_atom_of_its_element": {"In 5s": 0.16, "In 5p": 0.1, "Rh 4d": 0.67, "S 3p": 0.14}}, "structure": {"cell": {"a": 7.461, "b": 7.73, "c": 10.341}, "sites": [["In", "4a", 0, 0, 0], ["In", "4e", 0, 0.25, 0.638], ["Rh", "4c", 0.25, 0.25, 0.25], ["S", "8h", 0, 0.0483, 0.2485], ["S", "8i", 0.2376, 0.25, 0.0184]], "relaxed_in": "r²SCAN", "starting_structure": "a calculated one from the Alexandria database"}, "ground_state": {"method": "r²SCAN", "program": "our DFT code", "energy_above_hull_meV_per_atom": 45, "magnetic_order": "none"}, "notes_on_the_results": {"notes": ["Part of In 5p lies far down, among the s bands, which pull its lower mark down to −14.4 eV, and can pull its centre too, which comes out at −7.08 eV, so neither is given as a value.", "Within 1.5 eV of the Fermi level the density of states, per eV and atom and averaged over about 0.1 eV, is highest (0.69) at the lower end of that range. Unaveraged, it is under 0.002, as in a gap or a very light band, from about −1.18 to −0.83 eV."]}, "run_times": {"this_property": ["Our DFT code, r²SCAN single point with density of states (14 atoms, 7×7×7 k-mesh, 12×12×12 k-mesh for the density of states): 46 s on 16 vCPUs (AMD EPYC)."]}}